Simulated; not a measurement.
{"formula": "CrThS3", "space_group": "Pnma", "property": "magnetic ordering temperature, exchange couplings and magnons", "method": {"name": "r²SCAN fit to collinear orders' energies, with a classical Monte Carlo", "program": "The DFT code and UppASD 6.0.2", "known_error": "On insulators in our tests, it came within a quarter of the measured ordering temperature for 8 of 17, and was mostly too high."}, "notes": ["These values belong to the calculated collinear order, which may well not be the real one, and another order would have others.", "The couplings are from the energies of collinear orders, with the relaxed crystal held. 20 runs were made, in cells of up to 40 atoms. The k-meshes have 24 to 48 points. The order's distortion, which is averaged out of the structure, is left out of these runs too. It lowers the calculated order, so the model can understate that order's stability and its ordering temperature.", "The Curie–Weiss temperature is much rougher than an ordering temperature, and can have the wrong sign where couplings compete.", "With the same couplings, quantum spins S would have mean-field and Curie–Weiss temperatures (S + 1)/S times as large as these classical ones.", "For Cr, Mn, Fe and Ni, r²SCAN's couplings are about 1.2 to 2.2 times too strong (judging by Alaei et al., arXiv:2504.15764). Classical spins order too low, which partly hides that in the temperature.", "The values leave out spin–orbit coupling.", "The remaining notes are on the crystal's structure and ground state.", "r²SCAN can choose the wrong magnetic order, or give one to a crystal that really has none."], "caution": "Some of these results are doubtful; see the notes after them.", "values": {"neel_temperature_K": null}, "structure": {"cell": {"a": 7.478, "b": 8.921, "c": 6.239}, "sites": [["Cr", "4a", 0, 0, 0], ["Th", "4c", 0.1166, 0.25, 0.452], ["S", "4c", 0.4599, 0.25, 0.6352], ["S", "8d", 0.1673, 0.5567, 0.6757]], "relaxed_in": "r²SCAN", "starting_structure": "a calculated one from the Materials Project"}, "ground_state": {"method": "r²SCAN", "program": "dft", "energy_above_hull_meV_per_atom": 0, "magnetic_order": "antiferromagnetic"}, "notes_on_the_results": {"notes": ["The fit is too poor for any of the figures below to be given as a value. Such a misfit comes from couplings of more than two spins, from orbitals that are filled differently in different orders, or from longer couplings than could be fitted.", "They are fitted to E = −Σ J e·e over pairs of unit vectors, so a positive J favours parallel spins. There are 7 couplings, out to 7.7 Å, which take in those of longer bonds. Of the couplings, 3 are too small to tell from none, and taken as none. The fit misses the energies by 0.89 meV per spin, where those energies span 14 meV per spin. The spins are Cr 4.0 μB, by the orders' net moments.", "The chief couplings in meV, each with the first atom's number of such neighbours and how their spins lie: Cr–Cr +3.76 (2 at 4.46 Å, parallel), −1.41 (4 at 4.87 Å, half opposed), −0.52 (4 at 6.60 Å, half opposed), −2.52 (2 at 7.48 Å, opposed).", "All of one atom's couplings add up to: Cr +12.6 meV. In such a sum each counts as positive where it favours this order. In the model, parallel spins lie 8.9 meV per spin above this order, with the structure held.", "Cooled in UppASD, the model ends in a spiral or canted state, 0.74 meV per spin below this order. That gain is 10.5% of the cooled state's energy. In that state the Cr–Cr pairs at 4.87 Å that are parallel in this order have a mean cosine of −0.38, and the Cr–Cr pairs at 4.87 Å that are opposed in this order have a mean cosine of −0.38. The gain is under twice what the fit misses its own energies by, so it doesn't show which state is really lower.", "In a classical Monte Carlo (UppASD) the cooled state orders at 31 K, against 54 K in mean field. That state isn't the collinear order that was calculated. The Curie–Weiss temperature is −20 K.", "The remaining notes are on the crystal's structure and ground state.", "In its magnetic order, a distortion shifts atoms by up to 0.03 Å, which is averaged out in the structure that is given.", "Without a U, the gap in r²SCAN of a compound with moments on an open d shell can be several times too narrow."]}, "run_times": {"this_property": ["r²SCAN single point, 19 runs (spin-polarised): from 14 s (20 atoms, 48 k-points) to 45 s (40 atoms, 24 k-points) on 16 vCPUs (AMD EPYC), summing to 8.8 min.", "r²SCAN single point (20 atoms, 48 k-points, spin-polarised): 28 s on 4 vCPUs (AMD EPYC).", "UppASD, classical Heisenberg Monte Carlo temperature scan with the model's ground state (8 spins and 48 couplings per cell, supercells of some thousands of spins): 30 s on 16 vCPUs (AMD EPYC).", "Together these used 2.5 vCPU-hours."]}}